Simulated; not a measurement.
{"formula": "Rb2LaBiSe4", "space_group": "P2/m", "property": "refractive index and optical absorption", "method": {"name": "r²SCAN+rVV10 by independent particles, moved to HSE06's gap, without excitons, local fields, phonons or spin–orbit coupling", "program": "dft", "known_error": "In our tests on 54 crystals with direct gaps over 1.2 eV, it missed the refractive index measured below the gap by 3% on average, while Abbe numbers were about a quarter too high, and absorption near the edge was often only half the measured."}, "notes": ["If p, d or f levels of Bi form a band edge, spin–orbit coupling mixes them, which can shrink the spread between polarisations. r²SCAN+rVV10 misplaces the f levels of La, so the transitions from or to them are unreliable.", "The onsets share the error of HSE06's gap. In our tests on 56 compounds of Tl, Pb or Bi, HSE06 without spin–orbit coupling missed the measured gap by 0.5 eV on average, and was usually too wide.", "Coordinates of k are in the reciprocal axes of the conventional cell.", "The remaining notes are on the crystal's structure and ground state.", "Without spin–orbit coupling, the gap in r²SCAN+rVV10 of a compound of Pb, Bi or Po can be far wider than the real one, as it is in PbTe and Bi₂Te₃.", "With spin–orbit coupling a gap in r²SCAN+rVV10 is usually too narrow, so it needn't be nearer the real one than the gap without."], "caution": "Some of these results are doubtful; see the notes after them.", "structure": {"cell": {"a": 7.557, "b": 4.369, "c": 8.3, "beta": 107.7}, "sites": [["Rb", "1a", 0, 0, 0], ["Rb", "1e", 0.5, 0.5, 0], ["La", "1f", 0, 0.5, 0.5], ["Bi", "1g", 0.5, 0, 0.5], ["Se", "2m", 0.2393, 0, 0.7057], ["Se", "2n", 0.269, 0.5, 0.295]], "relaxed_in": "r²SCAN+rVV10", "starting_structure": "a calculated one from the Alexandria database"}, "values": {"refractive_index_at_long_wavelengths": 2.56, "electronic_permittivity": 6.55, "refractive_index_at_589_nm": 2.84, "refractive_index_at_589_nm_by_polarisation": {"nearly perpendicular to the ab plane": 2.62, "at 5° from a": 2.9, "along b": 2.99}, "birefringence_at_long_wavelengths": 0.229, "birefringence_at_589_nm": 0.37, "abbe_number": null, "onset_of_direct_absorption_at_1_per_μm_eV": 2.69, "onset_above_band_gap_eV": 0.31, "onset_of_direct_absorption_at_10_per_μm_eV": 3.05, "direct_absorption_at_589_nm_per_μm": 0, "efficiency_of_an_ideal_solar_cell_0.5_μm_thick_by_direct_absorption_percent": 8.5}, "ground_state": {"method": "r²SCAN+rVV10", "program": "dft", "energy_above_hull_meV_per_atom": 3, "magnetic_order": "none"}, "notes_on_the_results": {"notes": ["Every transition is moved up by 0.32 eV, which makes the least direct gap 2.54 eV, as in HSE06. The band gap in HSE06 is 2.37 eV, and without phonons nothing is absorbed between the two.", "The transition across r²SCAN+rVV10's least direct gap, at the zone-boundary point k = (0.5, 0, 0), is allowed: its Kane energy 2|p|²/m is 1.40 eV, as a mean over polarisations.", "Some polarisation reaches 1 per μm at 2.56 eV, and at 2.96 eV all of them do, a spread of 0.39 eV. The first polarisation lies perpendicular to the bc plane and the last at 15° from c, 77° apart.", "Up to 10 eV, the mean ε₂, smoothed by 0.1 eV, has peaks of 13 at 4.2 eV and 6.0 at 6.6 eV.", "The mean index rises by 0.3165 from 656 to 486 nm, for an Abbe number of 5.8, which doesn't count, since the crystal absorbs at or near those wavelengths.", "Sunlight (AM1.5G) offers 7.8 mA/cm² above the band gap of 2.37 eV, of which a film 500 nm thick on a mirror, with no reflection at its front, absorbs 4.5 by direct transitions. With only the radiative loss of a perfect absorber with that gap, a film's efficiency would be 8.5%.", "Spin–orbit coupling, which is left out, narrows the least direct gap by 0.52 eV, and may move the onsets by as much. The absorption at 589 nm could then be much stronger. A solar cell's efficiency could be far from this one."]}, "run_times": {"this_property": ["HSE06 single point with band energies (8 atoms, 48 k-points, bands at 4 k-points): 20 s on 16 vCPUs (Intel Xeon).", "r²SCAN+rVV10 single point with independent-particle optics (8 atoms, 72 k-points, 36-point k-mesh for the optics, 112 bands, k·p interpolation between the k-points): 79 s on 4 vCPUs (Intel Xeon).", "r²SCAN+rVV10 single point with independent-particle optics (8 atoms, 72 k-points, 1 k-point for the optics, 29 empty bands): 36 s on 4 vCPUs (Intel Xeon).", "Together these used 13 vCPU-minutes."]}}